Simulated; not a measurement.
{"formula": "CdGaON", "space_group": "Pca2_1", "property": "electronic permittivity and Born charges", "method": {"name": "HSE06 perturbation theory, with the ions held, on the structure from r²SCAN", "program": "dft", "known_error": "In our tests of HSE06 on 19 crystals without moments, the electronic permittivity was typically 2% from the measured one, and at worst 35% too low."}, "notes": ["The indices and the reflectance, at normal incidence, hold well below the gap and above the vibrations, and the polarisability is by Clausius and Mossotti's relation. A single permittivity is a mean over directions, and the single index and the reflectance follow from the mean electronic permittivity. The principal indices are listed lowest first, and the birefringence is their spread.", "Tensors have x along a and y in the plane of a and b, and a Born tensor is that of the atom at its site's listed position, with a row for each direction of the field.", "The structure's stability wasn't tested in HSE06.", "The remaining notes are on the crystal's structure and ground state.", "The gap of an oxide of Zn, Cd, In or tetravalent Sn in r²SCAN is often half the real one."], "caution": "Some of these results are doubtful; see the notes after them.", "values": {"electronic_permittivity": 4.93, "refractive_index": 2.22, "principal_refractive_indices": [2.214, 2.217, 2.226], "birefringence": 0.012, "reflectance_below_the_gap": 0.143, "electronic_polarisability_Å3_per_formula_unit": 7.26, "electronic_permittivity_tensor": [[4.9, 0, 0], [0, 4.96, 0], [0, 0, 4.92]], "born_charges_e": [{"site": "Cd", "mean": 2.29, "tensor": [[2.18, 0.02, 0.03], [0, 2.49, -0.01], [-0.02, 0.04, 2.2]]}, {"site": "Ga", "mean": 2.68, "tensor": [[2.74, -0.01, -0.11], [0.08, 2.47, 0.07], [0.05, -0.06, 2.82]]}, {"site": "O", "mean": -2.46, "tensor": [[-2.27, 0.19, 0.06], [0.17, -2.86, -0.08], [0.07, -0.1, -2.25]]}, {"site": "N", "mean": -2.51, "tensor": [[-2.65, -0.18, -0.07], [-0.21, -2.09, 0.12], [-0.06, 0.09, -2.78]]}]}, "structure": {"cell": {"a": 5.803, "b": 6.92, "c": 5.347}, "sites": [["Cd", "4a", 0.0711, 0.1448, 0], ["Ga", "4a", 0.0909, 0.6051, 0.0097], ["O", "4a", 0.0479, 0.1516, 0.4268], ["N", "4a", 0.1042, 0.5937, 0.3694]], "relaxed_in": "r²SCAN", "starting_structure": "a calculated one from the Open Quantum Materials Database"}, "ground_state": {"method": "r²SCAN", "program": "dft", "energy_above_hull_meV_per_atom": 51, "magnetic_order": "none"}, "notes_on_the_results": {"notes": ["Those differ slightly, which adds to the error of any difference between the runs, and can by itself fail a check.", "The field's first k-mesh was too coarse, so HSE06's response is from a finer one.", "Where the gap without exact exchange is narrow or closed, as it is here, HSE06's electronic permittivity can be far off."]}, "run_times": {"this_property": ["HSE06 single point (16 atoms, 36 k-points): 23 s on 16 vCPUs (Intel Xeon).", "HSE06 DFPT permittivity and Born charges with their ground state (16 atoms, 36 k-points): 12 min on 16 vCPUs (AMD EPYC).", "r²SCAN DFPT permittivity and Born charges with their ground state (16 atoms, 36 k-points): 64 s on 16 vCPUs (AMD EPYC).", "r²SCAN DFPT permittivity and Born charges with their ground state (16 atoms, 120 k-points, 1,188-point k-mesh for the density and further k-points of its own for the field's response): 6.1 min on 16 vCPUs (AMD EPYC).", "HSE06 DFPT permittivity and Born charges with their ground state (16 atoms, 180 k-points, further k-points of its own for the field's response): 9.0 min on 32 vCPUs (Intel Xeon).", "Together these used 10 vCPU-hours."]}}